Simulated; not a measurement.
{"formula": "ScHfZr", "space_group": "I4mm", "property": "orbital make-up of the electronic states", "method": {"name": "r²SCAN, with Löwdin's projections of the states", "program": "our DFT code", "known_error": "In our tests on 61 crystals, our DFT code and VASP agreed within 0.05 eV on a centre and 1 point on a share nine times in ten, but another choice of orbitals often changes a share by 10 to 60% of itself, and typically moves a centre by 0.1 eV, or by 0.3 for an early metal's d and 0.7 for a metal's p."}, "notes": ["Our DFT code projects the states on free atoms' orbitals, made orthogonal by Löwdin's method, and our own script averages over energy, so counts and shares are approximate.", "A shell's centre is the mean energy of the middle 80% of its filled states, over all its element's atoms, and its marks are the means around their 10% and 90% points. Its count includes its share of the bonds, so a formally empty shell has one too.", "Energies are from the Fermi level, and states are counted down to −17 eV. A shell may have gaps between its marks, so its centre is a mean and needn't be a level. Weight in a distant band can pull a mark far out, and the centre too.", "Densities of states are of both spins, and are converged to about 5%, except beside narrow peaks and in dips. Those at the Fermi level are averaged over about 0.1 eV, so beside a steep edge they take in its tail.", "The rest of the states lies in shells that aren't named, such as most elements' outer s, or in no orbital, as between the atoms. Most metals' empty p shells aren't projected on, so their neighbours' counts and shares take in part of that weight.", "The d shell of Sc is wide enough to take in part of the neighbours' states, so its weight in the filled states and at the Fermi level can be too high.", "These states are calculated without spin–orbit coupling, which would split Hf 5d."], "structure": {"cell": {"a": 3.111, "c": 14.553}, "sites": [["Sc", "2a", 0, 0, 0], ["Hf", "2a", 0, 0, 0.3323], ["Zr", "2a", 0, 0, 0.6789]], "relaxed_in": "r²SCAN", "starting_structure": "a calculated one from the Alexandria database"}, "values": {"filled_shells": {"Sc 3d": {"electrons_per_atom": 1.8, "centre_eV": -0.98, "lower_mark_eV": -2.5, "upper_mark_eV": -0.1}, "Hf 5d": {"electrons_per_atom": 3.1, "centre_eV": -1.42, "lower_mark_eV": -2.8, "upper_mark_eV": -0.3}, "Zr 4d": {"electrons_per_atom": 3.2, "centre_eV": -1.36, "lower_mark_eV": -2.7, "upper_mark_eV": -0.2}}, "states_at_the_fermi_level_per_eV_per_atom": 1.48, "mean_states_per_eV_per_atom_in_ranges_from_the_fermi_level": {"−1.5 to 0 eV": 1.19, "−0.3 to 0 eV": 1.47, "0 to 0.3 eV": 1.49, "0 to 1.5 eV": 1.34}, "shares_at_the_fermi_level_percent": {"Sc 3d": 28, "Zr 4d": 27, "Hf 5d": 27, "the rest": 18}, "states_at_the_fermi_level_per_eV_per_atom_of_its_element": {"Sc 3d": 1.26, "Hf 5d": 1.19, "Zr 4d": 1.2}}, "ground_state": {"method": "r²SCAN", "program": "our DFT code", "energy_above_hull_meV_per_atom": 104, "magnetic_order": "none"}, "notes_on_the_results": {"notes": ["Within 1.5 eV of the Fermi level the density of states, per eV and atom and averaged over about 0.1 eV, is highest (1.52) at +0.35 eV. Within 1.5 eV of the Fermi level it is lowest (0.90) at −1.05 eV."]}, "run_times": {"this_property": ["Our DFT code, r²SCAN single point with density of states (3 atoms, 12×12×12 k-mesh, 22×22×22 k-mesh for the density of states): 61 s on 4 vCPUs (AMD EPYC)."]}}